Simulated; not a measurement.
{"formula": "CrOCl", "space_group": "Pmmn", "property": "the gap and the moments in a hybrid functional", "method": {"name": "a hybrid functional, starting from the crystal as relaxed in r²SCAN+U+rVV10 (U = 1 eV on Cr)", "program": "dft", "settings": {"hybrid": "PBE0"}, "run_in": "PBE0", "as_run": ["The DFT code calculated the crystal as relaxed in r²SCAN+U+rVV10, with no atom moved and in its magnetic order, in PBE0, which has 25% exact exchange at every range, with the rest of exchange and correlation from PBE."], "in_general": "Bands and any moments are made self-consistent in the hybrid from the ground state's magnetic order, with atoms held and without spin–orbit coupling. The less a crystal screens, the more exact exchange it needs. In our tests against 125 nonmagnetic solids' measured gaps, HSE06 was mostly nearer where PBE0 gave under 5 eV, which averaged 0.5 too wide. PBE0 was nearer above. Beyond 6.5 eV both fell short. The DFT code gives the levels and the moments, and our own scripts find the band edges among them."}, "values": {"band_gap_by_PBE0_in_eV": 4.08}, "structure": {"origin_choice": 2, "cell": {"a": 3.19, "b": 3.858, "c": 7.706}, "sites": [["Cr", "2a", 0.25, 0.25, 0.1091], ["O", "2b", 0.25, 0.75, 0.0538], ["Cl", "2b", 0.25, 0.75, 0.6713]], "relaxed_in": "r²SCAN+U+rVV10 (U = 1 eV on Cr)", "starting_structure": "a calculated one from the Materials Project"}, "notes_on_the_results": {"notes": ["The DFT code calculated the crystal as relaxed in r²SCAN+U+rVV10, with no atom moved and in its magnetic order, in PBE0, which has 25% exact exchange at every range, with the rest of exchange and correlation from PBE.", "Band gap (PBE0): 4.08 eV, indirect, from the zone-boundary point k = (0, 0, 0.5) to a point near k = (0.3, 0, 0.5). Both edges belong to the majority spin. The least direct gap within one spin is 4.29 eV, at the zone-boundary point k = (0, 0, 0.5). r²SCAN+U+rVV10's own gap is 1.87 eV, and its least direct gap within one spin is 2.04 eV. Here k is in the reciprocal axes of the conventional cell.", "Moments in PBE0: Cr 2.47 (2.46 before) μB, with a net moment of 3.00 μB per formula unit."]}, "run_times": {"this_calculation": ["PBE0 single point with band energies (6 atoms, 64 k-points, bands at 2 k-points, spin-polarised): 18 s on 16 vCPUs (AMD EPYC)."]}}